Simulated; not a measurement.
{"formula": "BaAl2", "space_group": "C2/m", "property": "Bader charges", "method": {"name": "r²SCAN, with Bader's analysis of the density", "program": "our DFT code", "known_error": "In our tests on over 100 crystals, our DFT code's and VASP's mean charges of an element differed by 0.01 e in the median, and by about 0.3 e at most, in perchlorates, where our DFT code's match a calculation with all the electrons."}, "notes": ["Sites are numbered by element in the order of the structure's list, and are given only where an element's atoms differ by 0.05 e or more.", "A Bader charge is not an oxidation state: in a salt it's usually smaller, and in an alloy it also counts how the atoms share the space.", "Our own script averages the atoms' charges, and gives any maximum of the density on a bond between two like atoms of a non-metal or metalloid to those atoms.", "Electrons between the atoms, as in an electride, count as an atom's unless the density has a maximum there."], "structure": {"cell": {"a": 12.157, "b": 4.435, "c": 8.072, "beta": 126.55}, "sites": [["Ba", "4i", 0.0659, 0, 0.3439], ["Al", "4i", 0.2805, 0, 0.1598], ["Al", "4i", 0.3669, 0, 0.9235]], "relaxed_in": "r²SCAN", "starting_structure": "a calculated one from the Alexandria database"}, "values": {"mean_charges_e": {"Ba": 1.11, "Al": -0.56}, "charges_of_unlike_sites_e": {"Al1": -0.48, "Al2": -0.64}, "mean_basin_volumes_Å3": {"Ba": 30.6, "Al": 28.4}}, "ground_state": {"method": "r²SCAN", "program": "our DFT code", "energy_above_hull_meV_per_atom": 8, "magnetic_order": "none"}, "run_times": {"this_property": ["Our DFT code, r²SCAN single point with Bader charges (6 atoms, 480 k-points): 24 s on 4 vCPUs (Intel Xeon)."]}}